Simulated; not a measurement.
{"formula": "Th(SeO3)(SeO4)", "space_group": "P2_1/c", "property": "orbital make-up of the electronic states", "method": {"name": "r²SCAN, with Löwdin's projections of the states", "program": "our DFT code", "known_error": "In our tests on 61 crystals, our DFT code and VASP agreed within 0.05 eV on a centre and 1 point on a share nine times in ten, but another choice of orbitals often changes a share by 10 to 60% of itself, and typically moves a centre by 0.1 eV, or by 0.3 for an early metal's d and 0.7 for a metal's p."}, "notes": ["Our DFT code projects the states on free atoms' orbitals, made orthogonal by Löwdin's method, and our own script averages over energy, so counts and shares are approximate.", "A shell's centre is the mean energy of the middle 80% of its filled states, over all its element's atoms, and its marks are the means around their 10% and 90% points. Its count includes its share of the bonds, so a formally empty shell has one too.", "What a shell has below the lowest energy that is counted, as in the 2s bands of N, O and F, is left out, so its count can be short.", "Energies are from the valence-band top, and states are counted down to −12 eV. A shell may have gaps between its marks, so its centre is a mean and needn't be a level. Weight in a distant band can pull a mark far out, and the centre too.", "The shares of the highest filled and the lowest empty state are means over any states that are degenerate with them. Those within 0.3 eV can differ, since a flatter band nearby can outweigh that state.", "In reality the 5f states of Th are much changed by spin–orbit coupling and by correlation, which are left out, so their figures are only a rough guide.", "The rest of the states lies in shells that aren't named, such as most elements' outer s, or in no orbital, as between the atoms. At the lowest empty state it is so large that the named shells are a poor description. Most metals' empty p shells aren't projected on, so their neighbours' counts and shares take in part of that weight.", "The d shell of Th is wide enough to take in part of the neighbours' states, so its weight in the filled states can be too high.", "The f shell of Th is empty in the free atom, so its count is mixed in from other states, and its weight in the filled states depends much on the projection.", "r²SCAN puts the empty f levels of Th too low, so their share of the lowest empty states can be too high.", "These states are calculated without spin–orbit coupling, which would split Se 4p, Th 5f and Th 6d.", "The remaining notes are on the crystal's structure and ground state.", "The gap in r²SCAN is typically 20 to 30% too narrow, by our tests."], "values": {"filled_shells": {"Th 6d": {"electrons_per_atom": 1.3, "centre_eV": -3.62, "lower_mark_eV": -7.4, "upper_mark_eV": -1.1}, "Th 5f": {"electrons_per_atom": 0.5, "centre_eV": -2.21, "lower_mark_eV": -5.9, "upper_mark_eV": -0.5}, "Se 4p": {"electrons_per_atom": 1.7, "centre_eV": -4.86, "lower_mark_eV": -6.1, "upper_mark_eV": -1.5}, "O 2p": {"electrons_per_atom": 4.8, "centre_eV": -2.27, "lower_mark_eV": -5.8, "upper_mark_eV": -0.5}}, "shares_within_0.3_eV_of_the_valence_band_top_percent": {"O 2p": 79, "Se 4p": 9, "Th 6d": 1, "Th 5f": 1, "the rest": 9}, "shares_within_0.3_eV_of_the_conduction_band_bottom_percent": {"Th 5f": 29, "O 2p": 26, "Th 6d": 8, "Se 4p": 6, "the rest": 31}, "shares_of_the_highest_filled_state_percent": {"O 2p": 77, "Se 4p": 11, "Th 6d": 2, "Th 5f": 1, "the rest": 10}, "shares_of_the_lowest_empty_state_percent": {"O 2p": 25, "Th 5f": 24, "Th 6d": 7, "Se 4p": 2, "the rest": 43}}, "structure": {"cell": {"a": 7.087, "b": 9.556, "c": 9.084, "beta": 103.36}, "sites": [["Th", "4e", 0.2083, 0.0399, 0.3655], ["Se", "4e", 0.1213, 0.6815, 0.5183], ["Se", "4e", 0.3283, 0.0949, 0.7483], ["O", "4e", 0.0449, 0.585, 0.3679], ["O", "4e", 0.0568, 0.2349, 0.9072], ["O", "4e", 0.1058, 0.0598, 0.6262], ["O", "4e", 0.252, 0.691, 0.9748], ["O", "4e", 0.269, 0.5885, 0.6483], ["O", "4e", 0.3367, 0.2286, 0.2554], ["O", "4e", 0.4495, 0.061, 0.6082]], "relaxed_in": "r²SCAN", "starting_structure": "a calculated one from the Materials Project"}, "ground_state": {"method": "r²SCAN", "program": "our DFT code", "energy_above_hull_meV_per_atom": 0, "magnetic_order": "none"}, "run_times": {"this_property": ["Our DFT code, r²SCAN single point with density of states (40 atoms, 36 k-points, 336-point k-mesh for the density of states): 2.3 min on 16 vCPUs (AMD EPYC)."]}}